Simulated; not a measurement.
{"property": "capture of carriers at a defect's level", "host": "bixbyite In₂O₃", "formula": "In2O3", "space_group": "Ia-3", "defect": "Mo on a site of In next to N on a site of O", "symbol": "Mo_In–N_O", "level": "(+3/+2)", "lies_on": "site 2 of In's 2 kinds (6 O at a mean 2.19 Å in the crystal)", "series": ["Capture at the levels of Mo_In–N_O in bixbyite In₂O₃", "Capture at the (+3/+2) level of Mo_In in bixbyite In₂O₃, alone and with a neighbouring defect", "Capture at the (+3/+2) level of N_O in bixbyite In₂O₃, alone and with a neighbouring defect"], "method": "Every value is calculated by DFT, and not measured, in our plane-wave PAW DFT code. Each is under its method's name: the screened hybrid HSE06; DD-r²SCAN, which is r²SCAN with a share of 1/ε∞ = 0.232 of unscreened exact exchange; the middle-range hybrid HISS; or plain r²SCAN, whose gap is too narrow. The cell has 160 sites, on r²SCAN's lattice, with one mean-value k-point and smooth cutoffs centred on 510 eV (HSE06 and HISS) and 540 eV (DD-r²SCAN and r²SCAN). Each charge's start came from a search of many sites, shapes and spins in r²SCAN and HSE06, on an earlier build. HSE06 relaxed those starts. To find two states that a downhill path joins, one charge's structure is then given the other charge and relaxed. Each method relaxed both states at those spins, and followed each along the line through the minima, with closed shells kept unpolarised. Lower electronic states were searched for at both minima's structures, and not at the other points. The points take a looser SCF tolerance than the default, which moved a test's energy by under 0.2 meV. Where the carrier leaves its orbital on the defect, the difference of the two curves is extended as a straight line. Levels have Kumagai and Oba's correction (Phys. Rev. B 89, 195205), and count from that method's own band edges. The ions beyond the cell are added, as a second vibration that a point charge displaces, to the relaxation energies, Huang–Rhys factors, light, barriers and cross-sections. Cross-sections follow Alkauskas, Yan and Van de Walle (Phys. Rev. B 90, 075202), on each method's anharmonic curves. All take HSE06's electron–phonon coupling with the bands within 26 meV of the edge, uncorrected for the cell's charge, and a point charge's Sommerfeld factor at HSE06's harmonic mean mass. That analysis is by our own code. There is no spin–orbit coupling, dispersion term, vibrational entropy or narrowing of the gap by vibrations.", "lab_check": {"result": "This kind missed most of the marks that were set before it was compared with measurements. Only its levels passed. The figures are HSE06's, mostly for Si, Ge and GaN, and no gate oxide or silicon nitride was checked.", "levels": "Passed in HSE06 and DD-r²SCAN, and missed in the other two. 55 of 57 were found, and missed by 0.13 eV on average (10% of the gap), and by up to 0.67. DD-r²SCAN's missed by 0.13, HISS's by 0.18 and r²SCAN's by 0.28. Differences within a host missed by 0.14 eV, which is 90% of their mean size, though those over 0.2 eV had the right sign in 93% of pairs. The only three in oxides (Ga₂O₃ and ZnO) were all about 0.4 eV too shallow (34 to 71% of their depth). HSE06's gaps of GaN and AlN are 8% too narrow, and the other hybrids' 5 to 16% too wide. Oxides' gaps may be further off.", "relaxation_energies": "Missed. 20 were too large by 0.17 eV on average (53% of the measured mean), as an offset and not a factor, and the other hybrids' were larger still. In GaN about 0.07 eV of that comes from how the measured ones are defined. Changes within a host were good to 28%, and those over 0.1 eV had the right sign in 96% of pairs. Ten phonon energies were 37% too low, largely as they leave out the ions beyond the cell.", "light": "Missed. All 16 energies were too low, by 0.45 eV on average (17%; DD-r²SCAN's missed by 12% and HISS's by 11%) and by up to 1.3 in ZnO, though changes over 0.2 eV within a host all had the right sign. Ten widths in GaN were within 11% on average, but their order was unreliable.", "cross_sections": "Missed badly. 30 of 44 got a value. The 16 that release under three times their relaxation energy were off by a median factor of 10, and by up to 10⁵. The other 14 were off by a median factor of about 6,000, and by up to 10¹⁰ or more, nearly all too low, as were all 7 at attractive centres.", "barriers": "Missed. The cross-sections' own had a value for only 11, which missed by 0.02 eV on average, or as much as their size. Of the 16 classical barriers on the curves, 8 were under 0.1 eV, and the rest were 0.12 to 2.3 eV. So a high barrier or a small cross-section here doesn't show that the real capture is slow."}, "known_error": "A random sample, of 69 levels of 25 defects, was repeated in HSE06 in a cell about twice as large, at one k-point. In gaps over 2 eV the levels moved by 0.3% of the gap on average, the relaxation energies by 1.5% of their mean and the barriers by 5% of theirs. In narrower gaps those were 1.3%, 7% and 27%, the last mostly in a few cases. Cross-sections typically moved under twofold, but at worst by over 10⁵ (in Ge). By the later, fuller set of those repeats, about one in nine distances between the minima, and one in seven Huang–Rhys factors, moved by 10% or more. Searching 26 crossings in all coordinates changed their barriers by about 20% of their mean, and lowered 5 by over 0.1 eV. In a small cell, VASP's HSE06 repeated 172 sums of the two relaxation energies to 0.3% of their mean in the wider gaps, and to 0.5% in the narrower. In one more it ended in another electronic state, and was 55% higher. A barrier that rests on an extended curve is rough. Searching 61 defects again, with three times the random moves, found a lower state at 7 of their 183 stable charges (4%).", "definitions": "Q is the mass-weighted distance along the straight line from the higher charge's minimum (x = 0) to the lower's (x = 1). A charge's relaxation energy is its energy at the other's structure above its own minimum. Its phonon energy is from the cell's curvature along Q about that minimum, and its Huang–Rhys factor counts the phonons in its relaxation. A barrier on the curves is the least classical energy at which the two states meet, with the carrier at its band's edge. Tunnelling or a crossing off the line can make a real activation energy far lower, and a repulsive centre's field adds to it. Marcus's is (released − λ)²/4λ, for the mean relaxation energy λ, where the two are within twofold. A capture is inverted if it releases more than the final charge's relaxation energy. Light's energies are vertical ones, between the level and that band's edge. They're given where they lie in the gap and both charges keep the carrier on the defect, and don't show that it glows. A width is at half height, for a Gaussian. It takes one vibration along the line for all those in the cell, and so is narrower than they would give wherever soft and stiff ones both take part. A cross-section is for direct capture by many phonons alone, into one final structure, and is the coefficient over √(3kT/m), with the density-of-states mass. It leaves out capture through excited or hydrogen-like states, other vibrations, Auger capture and light, so a real one can be far larger. The carrier is taken to be in its band, though many oxides trap holes by themselves. A host's atom between the sites, with an empty site beside it, has sometimes just swung aside by about 1 Å, with its bonds whole. A small v is a vacancy.", "notes_with_values_in_HSE06_unless_they_name_another_method": ["In this host HSE06 traps a hole with no defect, about 0.12 eV from its band's edge. So a defect binds one only by as much as its level is deeper than that.", "Some of these results are doubtful; see the notes after them."], "band_gap_eV": {"HSE06": 2.6, "DD-r²SCAN": 3.52, "HISS": 3.55, "r²SCAN": 1.67}, "level_above_valence_band_eV": {"HSE06": 0.07, "DD-r²SCAN": 0.56, "HISS": 0.52, "r²SCAN": -0.54}, "distance_between_the_minima_u½Å": {"HSE06": 2.97, "DD-r²SCAN": 3.05, "HISS": 3.07, "r²SCAN": 2.78}, "longest_move_of_an_atom_Å": {"HSE06": 0.2, "DD-r²SCAN": 0.21, "HISS": 0.21, "r²SCAN": 0.19}, "part_of_each_relaxation_energy_from_ions_beyond_the_cell_eV": 0.22, "states": [{"charge": 3, "net_spin_μB": 1, "structure_in_HSE06": "One N lies 0.35 Å from a 4-fold site of O, with 1 Mo at 1.87 Å, 5 O at 2.35 to 2.95 Å and 3 In at 2.39 to 2.59 Å. One Mo lies on a 6-fold site of In, with 5 O at 1.85 to 2.13 Å and 1 N at 1.87 Å. Those two atoms are 1.87 Å apart.", "relaxation_is_a_rough_one_from_an_extended_curve_in": "HSE06, DD-r²SCAN and r²SCAN", "relaxation_energy_eV": {"HSE06": 1.09, "DD-r²SCAN": 1.28, "HISS": 1.35, "r²SCAN": 0.83}, "phonon_energy_meV": {"HSE06": 31, "DD-r²SCAN": 32, "HISS": 33, "r²SCAN": 28}, "Huang_Rhys_factor": {"HSE06": 31.0, "DD-r²SCAN": 36.0, "HISS": 37.0, "r²SCAN": 25.0}}, {"charge": 2, "net_spin_μB": 0, "structure_in_HSE06": "One N lies on a 4-fold site of O, with 1 Mo at 1.73 Å, 3 In at 2.38 to 2.47 Å and 7 O at 2.62 to 3.01 Å. One Mo lies on a 6-fold site of In, with 1 N at 1.73 Å and 5 O at 1.88 to 2.37 Å. Those two atoms are 1.73 Å apart.", "relaxation_energy_eV": {"HSE06": 1.55, "DD-r²SCAN": 1.69, "HISS": 1.82, "r²SCAN": 1.3}, "phonon_energy_meV": {"HSE06": 38, "DD-r²SCAN": 39, "HISS": 41, "r²SCAN": 36}, "Huang_Rhys_factor": {"HSE06": 38.0, "DD-r²SCAN": 41.0, "HISS": 42.0, "r²SCAN": 33.0}}], "electron_capture": {"reaction": "Mo_In–N_O(+3) + e⁻ → Mo_In–N_O(+2)", "centre": "attractive", "energy_released_eV": {"HSE06": 2.53, "DD-r²SCAN": 2.96, "HISS": 3.03, "r²SCAN": 2.21}, "barrier_rests_on_an_extended_curve_in": "r²SCAN", "Marcus's_barrier_eV": {"HSE06": 0.28, "DD-r²SCAN": 0.37, "HISS": 0.33, "r²SCAN": 0.31}, "emitted_light_eV": {"HSE06": 0.98, "DD-r²SCAN": 1.27, "HISS": 1.21, "r²SCAN": 0.91}, "its_width_at_0_K_eV": {"HSE06": 0.58, "DD-r²SCAN": 0.6, "HISS": 0.62, "r²SCAN": 0.55}, "doubts_on_the_cross_section": "An attractive centre often captures much faster through its hydrogen-like states.", "direct_multiphonon_cross_section_at_300_K_cm²": {"HSE06": 1.5e-16, "DD-r²SCAN": 1.2e-17, "HISS": 3.1e-17, "r²SCAN": 2.3e-16}, "its_range_among_the_hybrids_in_decades": 1.1, "in_HSE06": {"coupling_eV_per_u½Å": 0.03, "coupling_taken_at": "Mo_In–N_O(+3)", "Sommerfeld_factor_at_300_K": 22.0, "coefficient_at_300_K_cm³_per_s": 3.7e-09, "cross_section_cm²": {"150 K": 5.7e-17, "450 K": 3e-16}, "its_activation_energy_near_300_K_eV": 0.05}}, "hole_capture": {"reaction": "Mo_In–N_O(+2) + h⁺ → Mo_In–N_O(+3)", "centre": "repulsive", "energy_released_eV": {"HSE06": 0.07, "DD-r²SCAN": 0.56, "HISS": 0.52, "r²SCAN": -0.54}, "Marcus's_barrier_eV": {"HSE06": 0.3, "DD-r²SCAN": 0.14, "HISS": 0.18, "r²SCAN": 0.6}, "absorbed_light_that_frees_the_carrier_eV": {"HSE06": 1.62, "DD-r²SCAN": 2.25, "HISS": 2.34, "r²SCAN": 0.76}, "doubts_on_the_cross_section": "A point charge overstates the repulsion of so heavy or weakly screened a carrier.", "direct_multiphonon_cross_section_at_300_K_cm²": {"HSE06": "under 1e-24", "DD-r²SCAN": "under 1e-24", "HISS": "under 1e-24", "r²SCAN": "under 1e-24"}, "in_HSE06": {"coupling_eV_per_u½Å": 0.0076, "coupling_taken_at": "Mo_In–N_O(+3)", "Sommerfeld_factor_at_300_K": 2.3e-10}}, "agreement_between_methods": {"the_level_lies": {"in the gap's lower half": "HSE06, DD-r²SCAN and HISS", "outside the gap": "r²SCAN"}, "the_lower_barrier_on_the_curves_is": {"the electron's": "HSE06 and r²SCAN", "the hole's": "DD-r²SCAN", "neither, within 0.05 eV or both too high": "HISS"}, "the_electron's_capture_is": {"inverted": "HSE06, DD-r²SCAN, HISS and r²SCAN"}, "the_hole's_capture_is": {"not inverted": "HSE06, DD-r²SCAN, HISS and r²SCAN"}, "range_of_λ_among_the_hybrids_as_percent_of_its_mean": 18}, "atoms_in_HSE06": {"orbital_that_takes_the_carrier": "By Löwdin's projections at x = 0.5 and one k-point, which can make like atoms differ, it has 44% on N1 (mostly p), 16% on O1 (mostly p), 12% on O4 (mostly p) and 8% on Mo1 (mostly d), and 2% on the half of the atoms that is furthest from the defect.", "bonds_and_near_distances_that_change_most_Å_from_+3_to_+2": ["N1–O1 2.36 → 2.62", "O5–Mo1 2.130 → 2.369", "O1–In5 2.481 → 2.272", "O4–Mo1 2.076 → 2.238", "In4–O4 2.316 → 2.165", "N1–Mo1 1.875 → 1.729", "In3–N1 2.592 → 2.469"], "columns": "atom | place at x = 0, in Å from the defect's middle | move to x = 1, in Å | moments at x = 0 and 1, in μB | Bader charges likewise", "nearest_atoms": ["N1 | 0.73 0.40 -0.43 | -0.01 0.04 -0.07 | 0.69 0.00 | -1.03 -1.24", "Mo1 | -0.73 -0.40 0.43 | 0.18 0.05 -0.07 | -0.06 0.00 | 2.80 2.70", "O1 | 0.69 -1.19 1.31 | -0.02 -0.12 0.14 | 0.16 0.00 | -1.11 -1.23", "O2 | -1.35 0.74 1.78 | 0.11 0.05 -0.06 | -0.01 0.00 | -1.18 -1.21", "O3 | -1.35 -1.53 -0.93 | 0.10 0.00 0.00 | 0.00 0.00 | -1.19 -1.20", "O4 | -1.74 1.00 -0.73 | -0.18 0.00 -0.05 | 0.10 0.00 | -1.24 -1.30", "O5 | -1.84 -1.81 1.57 | -0.09 -0.01 0.03 | -0.01 0.00 | -1.29 -1.31", "In1 | 2.23 2.19 0.10 | -0.01 0.00 -0.01 | 0.01 0.00 | 1.96 1.96", "In2 | 2.19 -0.42 -2.15 | 0.00 0.02 -0.01 | 0.01 0.00 | 1.96 1.96", "In3 | -0.38 1.88 -2.24 | -0.04 -0.04 0.05 | 0.03 0.00 | 1.96 1.96", "In4 | -2.94 -0.36 -2.17 | -0.01 0.03 0.03 | 0.00 0.00 | 1.98 1.98", "In5 | -0.39 -2.64 3.01 | -0.01 0.03 -0.04 | 0.01 0.00 | 1.97 1.98"]}, "curves_in_HSE06": {"columns": "x | Q in u½Å | the cell's energy in eV above its own minimum, of Mo_In–N_O(+3) | of Mo_In–N_O(+2). Brackets mark a point that the curve leaves out, as one charge's electrons are changing their state there or before it, and a dash one that wasn't obtained.", "points": ["-1.45 | -4.31 | 2.610 | –", "-1.10 | -3.26 | 1.419 | (4.455)", "-0.74 | -2.21 | 0.621 | (3.443)", "-0.38 | -1.14 | 0.155 | 2.369", "0.00 | 0.00 | 0.000 | 1.331", "0.25 | 0.74 | 0.061 | 0.779", "0.50 | 1.48 | 0.233 | 0.359", "0.75 | 2.23 | 0.494 | 0.093", "1.00 | 2.97 | (0.672) | 0.000", "1.31 | 3.89 | (0.805) | 0.150", "1.62 | 4.79 | (1.243) | 0.608", "1.93 | 5.72 | (2.020) | 1.406", "2.25 | 6.68 | (3.195) | 2.605"]}, "host_crystal": {"primitive_cell_Å": ["5.0785 5.0785 5.0785", "5.0785 -5.0785 -5.0785", "-5.0785 5.0785 -5.0785"], "supercell_matrix": [[-1, 1, 0], [-1, -1, -2], [-1, -2, -1]], "nearest_image_Å": 14.4, "means_over_directions_in_r²SCAN": {"optical_permittivity": 4.31, "static_permittivity": 10.5, "mean_longitudinal_optical_phonon_meV": 70}, "masses_of_one_band_and_valley_in_HSE06": {"electron": {"density_of_states": 0.22, "harmonic_mean": 0.22}, "hole": {"density_of_states": 5.0, "harmonic_mean": 4.4}}}, "notes_on_the_results": {"notes_with_values_in_HSE06_unless_they_name_another_method": ["Mo_In–N_O(+3) is never the lowest charge (a negative U), by at least 0.36 eV: +4 and +2 are equal at 0.43 eV from the valence band's edge, though their lowest states and its own aren't all on one kind of site.", "In HISS the carrier changes its orbital on the defect between the minima. The curves keep to one orbital, so barriers beyond that change are less sure.", "In r²SCAN the level lies outside the gap, so one of the two charges would give up its carrier to a band.", "With no defect, this host traps two holes in HSE06 as an O–O bond, and this level is little deeper than that, if at all. "]}, "run_times": ["HSE06 relaxation and search for lower electronic states in our DFT code, 3 runs (160 atoms): 26 to 50 s each on one H100.", "HSE06 in our DFT code: both charges' relaxations, the points of both curves, and the searches for lower electronic states (160 atoms): 270 s on one H100.", "HSE06 relaxation of the perfect supercell, and band edges in the primitive cell, in our DFT code (160 atoms): 18 s on one H200.", "HSE06 electron–phonon couplings with the band edges in our DFT code (160 atoms): 170 s on one H100.", "DD-r²SCAN in our DFT code: both charges' relaxations, the points of both curves, and the searches for lower electronic states (160 atoms): 336 s on one H100.", "DD-r²SCAN relaxation of the perfect supercell, and band edges in the primitive cell, in our DFT code (160 atoms): 17 s on one H100.", "HISS in our DFT code: both charges' relaxations, the points of both curves, and the searches for lower electronic states (160 atoms): 281 s on one H100.", "HISS relaxation of the perfect supercell, and band edges in the primitive cell, in our DFT code (160 atoms): 38 s on one H200.", "r²SCAN in our DFT code: both charges' relaxations, the points of both curves, and the searches for lower electronic states (160 atoms): 1,318 s on 32 vCPUs (AMD EPYC 9755).", "r²SCAN relaxation of the perfect supercell, and band edges in the primitive cell, in our DFT code (160 atoms): 28 s on 32 vCPUs (AMD EPYC)."]}